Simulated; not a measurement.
{"material": "La(001) on TiC(001) (rock salt structure)", "family": "metal films on conducting carbides and nitrides", "design": {"metal": "La(001)", "substrate": "TiC(001)"}, "interface": "La(001) on TiC(001) (rock salt structure)", "metal_structure": "fcc", "model": "A clean film on a clean face, at 0 K. It is strained to a common cell with at least six of its atoms to a layer, and never to a smaller one or a multiple of that, even where the two lattices match, so it usually meets the face at many different sites. The work of adhesion is the work to part them, or twice the metal's surface energy if that is less. The contact angle follows from it by the Young–Dupré equation.", "method": "r²SCAN+rVV10 with PAW at 450 eV, in the DFT code. The learned potential PET-MAD searched for the face's reconstruction and the film's placing, and DFT relaxed the lowest that it found, with the ceramic's lower half held and the film's outer layers rigid. There is no dipole correction. Each material's crystal and surface energy, and an insulator's band edges, were calculated once beforehand, and aren't among this design's timed runs.", "check_against_measurements": {"summary": "The work of adhesion was compared with published wetting, mostly read at second hand (Samsonov 1980, Xiao 1996, Nicholas 1998, Frage 2002, and others). Nearly all is of liquid drops, whose works were divided by 0.78, the median ratio of the liquids' measured tensions to the calculated surface energies. Only six pairs on these crystals were scored, too few for a verdict. Changes between Ag, Cu, Co and Ni on TiN were 0.89 J/m² off, against 1.68 for predicting none. The one change of substrate was 2.7 J/m² off, against a single doubtful angle for Co on ZrN, so the least change is supported only for a change of metal. On TiN and TiC, Ag, Cu, Co and Sn came out 0.5 to 1.2 J/m² too high. Pairs that reacted in the laboratory or were disputed were left out, though some are allowed here, such as Co on TiC. The angle was not scored, and the height is unchecked. Those six are all on the rock salt structure. Two that were found later, Cu on Mo₂C and Ag on Ti₂SnC, were missed by 0.1 and 0.2 J/m². The second was calculated to wet fully, so its value is just twice silver's surface energy. The other structures are unchecked, as are films of Sb, Bi and compounds.", "properties": {"work of adhesion": {"bar": "missed, with an error in a change of 1.30 J/m² where at most 0.45 was allowed, on 4 independent changes where 8 were needed", "least_change_taken_as_resolved": "1.5 J/m²"}}}, "caution": "Some of these results are doubtful; see the notes after them.", "work_of_adhesion_J_per_m2": 1.68, "work_to_part_J_per_m2": 2.22, "work_to_part_before_sides_relax_J_per_m2": 2.5, "work_to_part_by_PET_MAD_J_per_m2": 1.97, "given_back_as_sides_relax_J_per_m2": {"film": 0.15, "ceramic": 0.13}, "contact_angle_degrees": 0, "metal_surface_energy_J_per_m2": 0.84, "ceramic_surface_energy_mean_of_both_faces_J_per_m2": 2.1, "first_layer_above_highest_ceramic_atom_angstrom": 2.42, "first_layer_to_nearest_ceramic_atom": {"La–C": {"least_angstrom": 2.52, "mean_angstrom": 2.58, "film_atoms": 9, "film_atoms_near_the_least": 9, "near_means_within_angstrom": 0.35}, "La–Ti": {"least_angstrom": 3.11, "mean_angstrom": 3.21, "film_atoms": 9, "film_atoms_near_the_least": 8, "near_means_within_angstrom": 0.35}}, "in_the_top_angstrom_of_a_cell_of_the_bare_face": "1 C and 1 Ti", "area_angstrom2": 121.4, "film_principal_strains": [-0.0072, -0.0072], "angle_as_laid_between_film_shortest_in_plane_bond_and_face_shortest_repeat_degrees": 33.7, "k_mesh": [3, 3, 1], "structure_relaxed_by_PET_MAD": {"cell_angstrom": [[-6.111, 9.166, 0.0], [-9.166, -6.111, 0.0], [0.0, 0.0, 28.418]], "elements": ["C", "C", "C", "C", "C", "C", "C", "C", "C", "C", "C", "C", "C", "Ti", "Ti", "Ti", "Ti", "Ti", "Ti", "Ti", "Ti", "Ti", "Ti", "Ti", "Ti", "Ti", "C", "C", "C", "C", "C", "C", "C", "C", "C", "C", "C", "C", "C", "Ti", "Ti", "Ti", "Ti", "Ti", "Ti", "Ti", "Ti", "Ti", "Ti", "Ti", "Ti", "Ti", "C", "C", "C", "C", "C", "C", "C", "C", "C", "C", "C", "C", "C", "Ti", "Ti", "Ti", "Ti", "Ti", "Ti", "Ti", "Ti", "Ti", "Ti", "Ti", "Ti", "Ti", "C", "C", "C", "C", "C", "C", "C", "C", "C", "C", "C", "C", "C", "Ti", "Ti", "Ti", "Ti", "Ti", "Ti", "Ti", "Ti", "Ti", "Ti", "Ti", "Ti", "Ti", "La", "La", "La", "La", "La", "La", "La", "La", "La", "La", "La", "La", "La", "La", "La", "La", "La", "La", "La", "La", "La", "La", "La", "La", "La", "La", "La", "La", "La", "La", "La", "La", "La", "La", "La", "La"], "positions_angstrom": [[-10.693, 1.527, 5.5], [-10.693, 4.582, 5.5], [-7.638, -1.529, 5.5], [-7.638, 1.527, 5.5], [-7.638, 4.582, 5.5], [-7.638, 7.637, 5.5], [-4.583, -1.529, 5.5], [-4.583, 1.527, 5.5], [-4.583, 4.582, 5.5], [-13.749, 1.527, 5.5], [-1.527, 1.527, 5.5], [-10.693, -1.529, 5.5], [-7.638, -4.584, 5.5], [-12.221, -0.0, 5.599], [-12.221, 3.055, 5.599], [-9.166, -3.056, 5.599], [-9.166, -0.0, 5.599], [-9.166, 3.055, 5.599], [-9.166, 6.11, 5.599], [-6.11, -3.056, 5.599], [-6.11, -0.0, 5.599], [-6.11, 3.055, 5.599], [-6.11, 6.11, 5.599], [-3.055, -0.0, 5.599], [-3.055, 3.055, 5.599], [-15.276, 3.055, 5.599], [-12.221, 0.0, 7.687], [-12.221, 3.055, 7.687], [-9.166, -3.055, 7.687], [-9.166, -0.0, 7.687], [-9.166, 3.055, 7.687], [-9.166, 6.111, 7.687], [-6.111, -3.055, 7.687], [-6.111, 0.0, 7.687], [-6.111, 3.055, 7.687], [-6.111, 6.111, 7.687], [-3.055, 0.0, 7.687], [-3.055, 3.055, 7.687], [0.0, 0.0, 7.687], [-10.694, 1.528, 7.687], [-10.694, 4.583, 7.687], [-7.638, -1.528, 7.687], [-7.638, 1.528, 7.687], [-7.638, 4.583, 7.687], [-7.638, 7.638, 7.687], [-4.583, -1.528, 7.687], [-4.583, 1.528, 7.687], [-4.583, 4.583, 7.687], [-13.749, 1.528, 7.687], [-1.528, 1.528, 7.687], [-10.694, -1.528, 7.687], [-7.638, -4.583, 7.687], [-10.694, 1.525, 9.856], [-10.693, 4.58, 9.856], [-7.633, -1.532, 9.864], [-7.641, 1.523, 9.865], [-7.64, 4.576, 9.861], [-7.636, 7.641, 9.864], [-4.582, -1.532, 9.868], [-4.583, 1.524, 9.891], [-4.583, 4.582, 9.868], [-13.749, 1.527, 9.856], [-1.526, 1.527, 9.87], [-10.7, -1.529, 9.863], [-7.636, -4.584, 9.858], [-12.222, -0.002, 9.802], [-12.22, 3.057, 9.813], [-9.165, -3.052, 9.824], [-9.166, -0.002, 9.82], [-9.162, 3.055, 9.801], [-9.163, 6.111, 9.82], [-6.11, -3.05, 9.802], [-6.105, 0.001, 9.831], [-6.108, 3.05, 9.832], [-6.112, 6.112, 9.822], [-3.056, 0.007, 9.832], [-3.061, 3.054, 9.831], [-0.003, 0.003, 9.804], [-12.226, 0.003, 12.17], [-12.22, 3.057, 12.062], [-9.159, -3.053, 12.078], [-9.182, -0.0, 12.073], [-9.165, 3.056, 12.188], [-9.165, 6.099, 12.071], [-6.112, -3.052, 12.197], [-6.112, -0.005, 12.118], [-6.12, 3.053, 12.1], [-6.11, 6.12, 12.08], [-3.048, 0.002, 12.118], [-3.064, 3.065, 12.115], [-9.169, -6.109, 12.182], [-10.698, 1.529, 11.878], [-10.694, 4.58, 11.879], [-7.641, -1.53, 11.903], [-7.648, 1.51, 11.898], [-7.638, 4.584, 11.895], [-7.634, 7.636, 11.9], [-4.562, -1.537, 11.905], [-4.583, 1.525, 11.959], [-4.597, 4.594, 11.904], [-13.742, 1.536, 11.878], [-1.515, 1.546, 11.909], [-10.693, -1.525, 11.899], [-7.63, -4.589, 11.88], [-17.677, 3.203, 14.663], [-14.802, 5.854, 14.632], [-21.207, 2.356, 14.647], [-15.011, 0.422, 14.632], [-12.136, 3.044, 14.584], [-18.478, -0.382, 14.621], [-18.413, 6.653, 14.664], [-15.604, 9.324, 14.623], [-22.017, 5.941, 14.624], [-20.086, 4.432, 17.475], [-17.086, 6.493, 17.501], [-14.275, 8.872, 17.481], [-17.998, 0.997, 17.467], [-14.846, 3.075, 17.455], [-12.107, 5.544, 17.462], [-15.113, -1.553, 17.585], [-12.072, 0.524, 17.398], [-9.472, 3.18, 17.431], [-17.385, 3.988, 20.302], [-14.33, 6.025, 20.302], [-20.44, 1.951, 20.302], [-15.348, 0.932, 20.302], [-12.293, 2.969, 20.302], [-18.404, -1.104, 20.302], [-19.422, 7.043, 20.302], [-16.367, 9.08, 20.302], [-22.477, 5.006, 20.302], [-19.931, 4.497, 22.918], [-16.876, 6.534, 22.918], [-13.821, 8.571, 22.918], [-17.894, 1.442, 22.918], [-14.839, 3.479, 22.918], [-11.784, 5.516, 22.918], [-15.858, -1.614, 22.918], [-12.802, 0.423, 22.918], [-9.747, 2.46, 22.918]]}, "structure_relaxed_by_DFT": {"cell_angstrom": [[-6.111, 9.166, 0.0], [-9.166, -6.111, 0.0], [0.0, 0.0, 28.418]], "elements": ["C", "C", "C", "C", "C", "C", "C", "C", "C", "C", "C", "C", "C", "Ti", "Ti", "Ti", "Ti", "Ti", "Ti", "Ti", "Ti", "Ti", "Ti", "Ti", "Ti", "Ti", "C", "C", "C", "C", "C", "C", "C", "C", "C", "C", "C", "C", "C", "Ti", "Ti", "Ti", "Ti", "Ti", "Ti", "Ti", "Ti", "Ti", "Ti", "Ti", "Ti", "Ti", "C", "C", "C", "C", "C", "C", "C", "C", "C", "C", "C", "C", "C", "Ti", "Ti", "Ti", "Ti", "Ti", "Ti", "Ti", "Ti", "Ti", "Ti", "Ti", "Ti", "Ti", "C", "C", "C", "C", "C", "C", "C", "C", "C", "C", "C", "C", "C", "Ti", "Ti", "Ti", "Ti", "Ti", "Ti", "Ti", "Ti", "Ti", "Ti", "Ti", "Ti", "Ti", "La", "La", "La", "La", "La", "La", "La", "La", "La", "La", "La", "La", "La", "La", "La", "La", "La", "La", "La", "La", "La", "La", "La", "La", "La", "La", "La", "La", "La", "La", "La", "La", "La", "La", "La", "La"], "positions_angstrom": [[-10.693, 1.527, 5.5], [-10.693, 4.582, 5.5], [-7.638, -1.529, 5.5], [-7.638, 1.527, 5.5], [-7.638, 4.582, 5.5], [-7.638, 7.637, 5.5], [-4.583, -1.529, 5.5], [-4.583, 1.527, 5.5], [-4.583, 4.582, 5.5], [-13.749, 1.527, 5.5], [-1.527, 1.527, 5.5], [-10.693, -1.529, 5.5], [-7.638, -4.584, 5.5], [-12.221, -0.0, 5.599], [-12.221, 3.055, 5.599], [-9.166, -3.056, 5.599], [-9.166, -0.0, 5.599], [-9.166, 3.055, 5.599], [-9.166, 6.11, 5.599], [-6.11, -3.056, 5.599], [-6.11, -0.0, 5.599], [-6.11, 3.055, 5.599], [-6.11, 6.11, 5.599], [-3.055, -0.0, 5.599], [-3.055, 3.055, 5.599], [-15.276, 3.055, 5.599], [-12.221, 0.0, 7.687], [-12.221, 3.055, 7.687], [-9.166, -3.055, 7.687], [-9.166, 0.0, 7.687], [-9.166, 3.055, 7.687], [-9.166, 6.111, 7.687], [-6.111, -3.055, 7.687], [-6.111, 0.0, 7.687], [-6.111, 3.055, 7.687], [-6.111, 6.111, 7.687], [-3.055, 0.0, 7.687], [-3.055, 3.055, 7.687], [0.0, 0.0, 7.687], [-10.694, 1.528, 7.687], [-10.694, 4.583, 7.687], [-7.638, -1.528, 7.687], [-7.638, 1.528, 7.687], [-7.638, 4.583, 7.687], [-7.638, 7.638, 7.687], [-4.583, -1.528, 7.687], [-4.583, 1.528, 7.687], [-4.583, 4.583, 7.687], [-13.749, 1.528, 7.687], [-1.528, 1.528, 7.687], [-10.694, -1.528, 7.687], [-7.638, -4.583, 7.687], [-10.695, 1.532, 9.855], [-10.698, 4.582, 9.855], [-7.635, -1.529, 9.849], [-7.64, 1.524, 9.852], [-7.639, 4.578, 9.849], [-7.637, 7.641, 9.849], [-4.58, -1.53, 9.852], [-4.584, 1.527, 9.873], [-4.586, 4.584, 9.852], [-13.745, 1.529, 9.855], [-1.526, 1.53, 9.852], [-10.698, -1.527, 9.849], [-7.637, -4.588, 9.854], [-12.22, -0.002, 9.802], [-12.221, 3.055, 9.815], [-9.164, -3.057, 9.815], [-9.169, 0.001, 9.815], [-9.164, 3.056, 9.802], [-9.167, 6.108, 9.815], [-6.112, -3.053, 9.802], [-6.104, -0.0, 9.821], [-6.11, 3.048, 9.821], [-6.109, 6.113, 9.815], [-3.056, 0.006, 9.821], [-3.063, 3.055, 9.821], [-0.002, -0.001, 9.802], [-12.214, -0.013, 12.188], [-12.222, 3.056, 12.104], [-9.157, -3.061, 12.065], [-9.177, 0.006, 12.066], [-9.153, 3.063, 12.185], [-9.172, 6.1, 12.066], [-6.119, -3.041, 12.186], [-6.112, -0.006, 12.109], [-6.117, 3.055, 12.108], [-6.104, 6.12, 12.065], [-3.05, -0.002, 12.105], [-3.055, 3.06, 12.106], [-9.18, -6.117, 12.187], [-10.69, 1.531, 11.899], [-10.697, 4.588, 11.898], [-7.649, -1.528, 11.897], [-7.647, 1.508, 11.896], [-7.638, 4.59, 11.896], [-7.638, 7.629, 11.896], [-4.565, -1.536, 11.895], [-4.583, 1.525, 11.964], [-4.6, 4.59, 11.897], [-13.746, 1.524, 11.898], [-1.521, 1.544, 11.897], [-10.687, -1.529, 11.896], [-7.642, -4.586, 11.897], [-17.606, 3.243, 14.588], [-14.838, 5.952, 14.62], [-21.181, 2.3, 14.586], [-15.134, 0.414, 14.619], [-12.211, 3.044, 14.626], [-18.469, -0.457, 14.619], [-18.54, 6.806, 14.591], [-15.718, 9.282, 14.621], [-22.11, 5.887, 14.586], [-19.869, 4.526, 17.545], [-16.788, 6.552, 17.664], [-13.83, 8.643, 17.673], [-17.857, 1.44, 17.663], [-14.765, 3.439, 17.62], [-11.828, 5.549, 17.629], [-15.774, -1.481, 17.668], [-12.662, 0.519, 17.633], [-9.703, 2.586, 17.618], [-17.332, 4.037, 20.092], [-14.277, 6.074, 20.092], [-20.388, 2.001, 20.092], [-15.296, 0.982, 20.092], [-12.24, 3.019, 20.092], [-18.351, -1.055, 20.092], [-19.369, 7.093, 20.092], [-16.314, 9.13, 20.092], [-22.425, 5.056, 20.092], [-19.879, 4.547, 22.708], [-16.823, 6.584, 22.708], [-13.768, 8.62, 22.708], [-17.842, 1.491, 22.708], [-14.786, 3.528, 22.708], [-11.731, 5.565, 22.708], [-15.805, -1.564, 22.708], [-12.75, 0.473, 22.708], [-9.694, 2.51, 22.708]]}, "work_of_adhesion_is_capped": "The calculated work to part is larger than the metal's own work of cohesion, so the work of adhesion is the latter. The work to part is the interface's, and a margin of under about 0.1 J/m² doesn't settle which would break first.", "notes_on_the_results": {"warnings": ["The first layer's atoms have moved sideways against one another by 0.7 Å in rms, so that layer has turned or rearranged under the rest of the film, and the results are for that structure. In PET-MAD this placing takes 1.97 J/m² to part, against a median of 1.96 for all 16."]}, "run_times": ["search of a film's placings with PET-MAD (140 atoms): 122 s on 16 vCPUs (AMD EPYC).", "r²SCAN+rVV10 relaxation of a slab, 5 runs (36 to 140 atoms): 97 to 1,703 s each on 16 vCPUs (AMD EPYC, Intel Xeon)."]}